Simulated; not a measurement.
{"formula": "ScNiSb2", "space_group": "P4/nmm", "property": "orbital make-up of the electronic states", "method": {"name": "r²SCAN, with Löwdin's projections of the states", "program": "our DFT code", "known_error": "In our tests on 61 crystals, our DFT code and VASP agreed within 0.05 eV on a centre and 1 point on a share nine times in ten, but another choice of orbitals often changes a share by 10 to 60% of itself, and typically moves a centre by 0.1 eV, or by 0.3 for an early metal's d and 0.7 for a metal's p."}, "notes": ["Our DFT code projects the states on free atoms' orbitals, made orthogonal by Löwdin's method, and our own script averages over energy, so counts and shares are approximate.", "A shell's centre is the mean energy of the middle 80% of its filled states, over all its element's atoms, and its marks are the means around their 10% and 90% points. Its count includes its share of the bonds, so a formally empty shell has one too.", "Energies are from the Fermi level, and states are counted down to −12 eV, or −17 for Sc 3d, Sb 5s and Sb 5p. A shell may have gaps between its marks, so its centre is a mean and needn't be a level. Weight in a distant band can pull a mark far out, and the centre too.", "Densities of states are of both spins, and are converged to about 5%, except beside narrow peaks and in dips. Those at the Fermi level are averaged over about 0.1 eV, so beside a steep edge they take in its tail.", "The rest of the states lies in shells that aren't named, such as most elements' outer s, or in no orbital, as between the atoms. Most metals' empty p shells aren't projected on, so their neighbours' counts and shares take in part of that weight.", "The d shell of Sc is wide enough to take in part of the neighbours' states, so its weight in the filled states and at the Fermi level can be too high.", "These states are calculated without spin–orbit coupling, which would split Sb 5p."], "values": {"filled_shells": {"Sc 3d": {"electrons_per_atom": 1.9, "centre_eV": -2.22, "lower_mark_eV": -6.8, "upper_mark_eV": -0.3}, "Ni 3d": {"electrons_per_atom": 9.0, "centre_eV": -1.93, "lower_mark_eV": -3.5, "upper_mark_eV": -0.7}, "Sb 5s": {"electrons_per_atom": 1.7, "centre_eV": -9.82, "lower_mark_eV": -11.8, "upper_mark_eV": -4.5}, "Sb 5p": {"electrons_per_atom": 3.6, "centre_eV": -3.63, "lower_mark_eV": -6.7, "upper_mark_eV": -1.0}}, "states_at_the_fermi_level_per_eV_per_atom": 0.59, "mean_states_per_eV_per_atom_in_ranges_from_the_fermi_level": {"−1.5 to 0 eV": 0.74, "−0.3 to 0 eV": 0.68, "0 to 0.3 eV": 0.47, "0 to 1.5 eV": 0.43}, "shares_at_the_fermi_level_percent": {"Sb 5p": 32, "Ni 3d": 31, "Sc 3d": 30, "Sb 5s": 3, "the rest": 4}, "states_at_the_fermi_level_per_eV_per_atom_of_its_element": {"Sc 3d": 0.7, "Ni 3d": 0.73, "Sb 5s": 0.032, "Sb 5p": 0.37}}, "structure": {"origin_choice": 2, "cell": {"a": 4.26, "c": 8.967}, "sites": [["Sc", "2c", 0.25, 0.25, 0.2382], ["Ni", "2a", 0.75, 0.25, 0], ["Sb", "2b", 0.75, 0.25, 0.5], ["Sb", "2c", 0.25, 0.25, 0.8513]], "relaxed_in": "r²SCAN", "starting_structure": "a calculated one from the Alexandria database"}, "ground_state": {"method": "r²SCAN", "program": "our DFT code", "energy_above_hull_meV_per_atom": 159, "magnetic_order": "none"}, "notes_on_the_results": {"notes": ["Within 1.5 eV of the Fermi level the density of states, per eV and atom and averaged over about 0.1 eV, is highest (1.33) at the lower end of that range. Within 1.5 eV of the Fermi level it is lowest (0.24) at +0.90 eV."]}, "run_times": {"this_property": ["Our DFT code, r²SCAN single point with density of states (8 atoms, 256 k-points, 2,048-point k-mesh for the density of states): 22 s on 16 vCPUs (Intel Xeon)."]}}